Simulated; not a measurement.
{"series": "Ions by the loss of OH from MMe(OH), in the gas", "what_changes": "the central atom, M", "about": "These values are gathered from the members' own records, and the series may have further members that aren't given here. A pair of members is compared in the methods that have both. The methods disagree on it if two put it in opposite orders, each by more than any stated margin, and it's otherwise too close to tell if one is within that margin. Signs are counted likewise. A percentage is null where the mean size is within the margin. Agreement between methods doesn't show that they're right.", "quantities": [{"quantity": "the threshold at 0 K of dissociative attachment, with the electron on what is lost, in eV", "methods_and_checks": ["A threshold is the least energy that an electron has to bring for the parts at rest, with no barrier or resonance calculated, and a negative one means that the step gives out energy. Single points in PySCF, in a triple-zeta basis with diffuse functions (quadruple zeta for CCSD(T)), on ωB97X-D3(BJ) structures, with a shared spin–orbit shift and, unless the value is vertical, zero-point energy. A member may never have been made. Each ion has the lowest form that any start reached. Other isomers weren't searched for, and may lie lower. Thresholds of attachment aren't checked against measurements."], "members": [{"member": "e⁻ + MgMe(OH) → MgMe + OH⁻", "ωB97M-V": 3.07, "PBE0-D3(BJ)": 2.9, "r²SCAN-D4": 2.93, "B2GP-PLYP-D3(BJ)": 2.98, "CCSD(T)": 3.06}, {"member": "e⁻ + ZnMe(OH) → ZnMe + OH⁻", "ωB97M-V": 2.66, "PBE0-D3(BJ)": 2.63, "r²SCAN-D4": 2.65, "B2GP-PLYP-D3(BJ)": 2.62, "CCSD(T)": 2.73}, {"member": "e⁻ + BMe(OH) → BMe + OH⁻", "ωB97M-V": 3.37, "PBE0-D3(BJ)": 3.79, "r²SCAN-D4": 3.86, "B2GP-PLYP-D3(BJ)": 3.5, "CCSD(T)": 3.27}, {"member": "e⁻ + AlMe(OH) → AlMe + OH⁻", "ωB97M-V": 2.12, "PBE0-D3(BJ)": 2.39, "r²SCAN-D4": 2.57, "B2GP-PLYP-D3(BJ)": 2.26, "CCSD(T)": 2.17}, {"member": "e⁻ + GaMe(OH) → GaMe + OH⁻", "ωB97M-V": 1.13, "PBE0-D3(BJ)": 1.31, "r²SCAN-D4": 1.44, "B2GP-PLYP-D3(BJ)": 1.2, "CCSD(T)": 1.12}, {"member": "e⁻ + InMe(OH) → InMe + OH⁻", "ωB97M-V": 0.73, "PBE0-D3(BJ)": 0.85, "r²SCAN-D4": 0.97, "B2GP-PLYP-D3(BJ)": 0.68, "CCSD(T)": 0.65}, {"member": "e⁻ + SiMe(OH) → SiMe + OH⁻", "ωB97M-V": 3.59, "PBE0-D3(BJ)": 3.48, "r²SCAN-D4": 3.47, "B2GP-PLYP-D3(BJ)": 3.46, "CCSD(T)": 3.47}, {"member": "e⁻ + GeMe(OH) → GeMe + OH⁻", "ωB97M-V": 2.67, "PBE0-D3(BJ)": 2.69, "r²SCAN-D4": 2.71, "B2GP-PLYP-D3(BJ)": 2.67, "CCSD(T)": 2.66}, {"member": "e⁻ + SnMe(OH) → SnMe + OH⁻", "ωB97M-V": 2.21, "PBE0-D3(BJ)": 2.23, "r²SCAN-D4": 2.27, "B2GP-PLYP-D3(BJ)": 2.2, "CCSD(T)": 2.2}], "agreement": {"margin": 0.05, "all methods": {"on_each_member's_sign": {"agree": 9, "disagree": 0}, "on_each_pair's_order": {"agree": 33, "disagree": 3}}, "PBE0-D3(BJ) against ωB97M-V": {"on_each_member's_sign": {"agree": 9, "disagree": 0}, "on_each_pair's_order": {"agree": 33, "disagree": 2, "too_close_to_tell": 1}, "mean_difference": 0.08, "mean_absolute_difference_as_percent_of_the_mean_size": 6.2, "mean_absolute_difference_in_changes_between_members_as_percent_of_their_mean_size": 19.6}, "r²SCAN-D4 against ωB97M-V": {"on_each_member's_sign": {"agree": 9, "disagree": 0}, "on_each_pair's_order": {"agree": 33, "disagree": 2, "too_close_to_tell": 1}, "mean_difference": 0.147, "mean_absolute_difference_as_percent_of_the_mean_size": 8.6, "mean_absolute_difference_in_changes_between_members_as_percent_of_their_mean_size": 24.7}, "B2GP-PLYP-D3(BJ) against ωB97M-V": {"on_each_member's_sign": {"agree": 9, "disagree": 0}, "on_each_pair's_order": {"agree": 33, "disagree": 1, "too_close_to_tell": 2}, "mean_difference": 0.00222, "mean_absolute_difference_as_percent_of_the_mean_size": 3.1, "mean_absolute_difference_in_changes_between_members_as_percent_of_their_mean_size": 9.8}, "CCSD(T) against ωB97M-V": {"on_each_member's_sign": {"agree": 9, "disagree": 0}, "on_each_pair's_order": {"agree": 34, "disagree": 0, "too_close_to_tell": 2}, "mean_difference": -0.0244, "mean_absolute_difference_as_percent_of_the_mean_size": 2.1, "mean_absolute_difference_in_changes_between_members_as_percent_of_their_mean_size": 6.6}}}, {"quantity": "the threshold at 0 K of dissociative ionisation, in eV", "methods_and_checks": ["A threshold is the least energy that an electron has to bring for the parts at rest, with no barrier or resonance calculated, and a negative one means that the step gives out energy. Single points in PySCF, in a triple-zeta basis with diffuse functions (quadruple zeta for CCSD(T)), on ωB97X-D3(BJ) structures, with a shared spin–orbit shift and, unless the value is vertical, zero-point energy. A member may never have been made. Each ion has the lowest form that any start reached. Other isomers weren't searched for, and may lie lower. The check that follows covers only the members that are marked as within it. On 16 measured thresholds of dissociative ionisation (of halomethanes, three hydrides and three carbonyls), ωB97M-V is off by a mean of 0.25 eV (2.1%), which passes the limit of 3% that was set beforehand, as do its trends."], "members": [{"member": "e⁻ + MgMe(OH) → MgMe⁺ + OH + 2 e⁻", "ωB97M-V": 11.3, "PBE0-D3(BJ)": 11.18, "r²SCAN-D4": 11.27, "B2GP-PLYP-D3(BJ)": 11.31, "CCSD(T)": 11.42}, {"member": "e⁻ + ZnMe(OH) → ZnMe⁺ + OH + 2 e⁻", "ωB97M-V": 11.62, "PBE0-D3(BJ)": 11.51, "r²SCAN-D4": 11.71, "B2GP-PLYP-D3(BJ)": 11.59, "CCSD(T)": 11.74}, {"member": "e⁻ + BMe(OH) → BMe⁺ + OH + 2 e⁻", "ωB97M-V": 13.86, "PBE0-D3(BJ)": 13.9, "r²SCAN-D4": 13.83, "B2GP-PLYP-D3(BJ)": 13.85, "CCSD(T)": 13.92}, {"member": "e⁻ + AlMe(OH) → AlMe⁺ + OH + 2 e⁻", "ωB97M-V": 11.56, "PBE0-D3(BJ)": 11.62, "r²SCAN-D4": 11.74, "B2GP-PLYP-D3(BJ)": 11.68, "CCSD(T)": 11.8}, {"member": "e⁻ + GaMe(OH) → GaMe⁺ + OH + 2 e⁻", "ωB97M-V": 10.65, "PBE0-D3(BJ)": 10.61, "r²SCAN-D4": 10.77, "B2GP-PLYP-D3(BJ)": 10.7, "CCSD(T)": 10.79}, {"member": "e⁻ + InMe(OH) → InMe⁺ + OH + 2 e⁻", "ωB97M-V": 9.84, "PBE0-D3(BJ)": 9.71, "r²SCAN-D4": 9.84, "B2GP-PLYP-D3(BJ)": 9.74, "CCSD(T)": 9.85}, {"member": "e⁻ + SiMe(OH) → SiMe⁺ + OH + 2 e⁻", "ωB97M-V": 12.08, "PBE0-D3(BJ)": 12.15, "r²SCAN-D4": 12.26, "B2GP-PLYP-D3(BJ)": 12.15, "CCSD(T)": 12.26}, {"member": "e⁻ + GeMe(OH) → GeMe⁺ + OH + 2 e⁻", "ωB97M-V": 11.27, "PBE0-D3(BJ)": 11.29, "r²SCAN-D4": 11.45, "B2GP-PLYP-D3(BJ)": 11.36, "CCSD(T)": 11.44}, {"member": "e⁻ + SnMe(OH) → SnMe⁺ + OH + 2 e⁻", "ωB97M-V": 10.64, "PBE0-D3(BJ)": 10.59, "r²SCAN-D4": 10.75, "B2GP-PLYP-D3(BJ)": 10.66, "CCSD(T)": 10.75}], "agreement": {"margin": 0.05, "all methods": {"on_each_member's_sign": {"agree": 9, "disagree": 0}, "on_each_pair's_order": {"agree": 33, "disagree": 1, "too_close_to_tell": 2}}, "PBE0-D3(BJ) against ωB97M-V": {"on_each_member's_sign": {"agree": 9, "disagree": 0}, "on_each_pair's_order": {"agree": 33, "disagree": 1, "too_close_to_tell": 2}, "mean_difference": -0.0289, "mean_absolute_difference_as_percent_of_the_mean_size": 0.6, "mean_absolute_difference_in_changes_between_members_as_percent_of_their_mean_size": 7.6}, "r²SCAN-D4 against ωB97M-V": {"on_each_member's_sign": {"agree": 9, "disagree": 0}, "on_each_pair's_order": {"agree": 33, "disagree": 0, "too_close_to_tell": 3}, "mean_difference": 0.0889, "mean_absolute_difference_as_percent_of_the_mean_size": 0.9, "mean_absolute_difference_in_changes_between_members_as_percent_of_their_mean_size": 8.2}, "B2GP-PLYP-D3(BJ) against ωB97M-V": {"on_each_member's_sign": {"agree": 9, "disagree": 0}, "on_each_pair's_order": {"agree": 33, "disagree": 1, "too_close_to_tell": 2}, "mean_difference": 0.0244, "mean_absolute_difference_as_percent_of_the_mean_size": 0.5, "mean_absolute_difference_in_changes_between_members_as_percent_of_their_mean_size": 6.4}, "CCSD(T) against ωB97M-V": {"on_each_member's_sign": {"agree": 9, "disagree": 0}, "on_each_pair's_order": {"agree": 33, "disagree": 1, "too_close_to_tell": 2}, "mean_difference": 0.128, "mean_absolute_difference_as_percent_of_the_mean_size": 1.1, "mean_absolute_difference_in_changes_between_members_as_percent_of_their_mean_size": 6.3}}}, {"quantity": "the threshold at 0 K of dissociative attachment, with the electron on what remains, in eV", "methods_and_checks": ["A threshold is the least energy that an electron has to bring for the parts at rest, with no barrier or resonance calculated, and a negative one means that the step gives out energy. Single points in PySCF, in a triple-zeta basis with diffuse functions (quadruple zeta for CCSD(T)), on ωB97X-D3(BJ) structures, with a shared spin–orbit shift and, unless the value is vertical, zero-point energy. A member may never have been made. Each ion has the lowest form that any start reached. Other isomers weren't searched for, and may lie lower. Thresholds of attachment aren't checked against measurements."], "members": [{"member": "e⁻ + MgMe(OH) → MgMe⁻ + OH", "ωB97M-V": 3.91, "PBE0-D3(BJ)": 3.67, "r²SCAN-D4": 3.8, "B2GP-PLYP-D3(BJ)": 3.93, "CCSD(T)": 3.9}, {"member": "e⁻ + ZnMe(OH) → ZnMe⁻ + OH", "ωB97M-V": 3.56, "PBE0-D3(BJ)": 3.46, "r²SCAN-D4": 3.53, "B2GP-PLYP-D3(BJ)": 3.59, "CCSD(T)": 3.65}, {"member": "e⁻ + InMe(OH) → InMe⁻ + OH", "ωB97M-V": 2.34, "PBE0-D3(BJ)": 2.2, "r²SCAN-D4": 2.29, "B2GP-PLYP-D3(BJ)": 2.31, "CCSD(T)": 2.28}, {"member": "e⁻ + SiMe(OH) → SiMe⁻ + OH", "ωB97M-V": 4.6, "PBE0-D3(BJ)": 4.15, "r²SCAN-D4": 4.08, "B2GP-PLYP-D3(BJ)": 4.45, "CCSD(T)": 4.41}, {"member": "e⁻ + GeMe(OH) → GeMe⁻ + OH", "ωB97M-V": 3.67, "PBE0-D3(BJ)": 3.42, "r²SCAN-D4": 3.36, "B2GP-PLYP-D3(BJ)": 3.66, "CCSD(T)": 3.61}, {"member": "e⁻ + SnMe(OH) → SnMe⁻ + OH", "ωB97M-V": 3.09, "PBE0-D3(BJ)": 2.87, "r²SCAN-D4": 2.84, "B2GP-PLYP-D3(BJ)": 3.1, "CCSD(T)": 3.05}], "agreement": {"margin": 0.05, "all methods": {"on_each_member's_sign": {"agree": 6, "disagree": 0}, "on_each_pair's_order": {"agree": 14, "disagree": 1}}, "PBE0-D3(BJ) against ωB97M-V": {"on_each_member's_sign": {"agree": 6, "disagree": 0}, "on_each_pair's_order": {"agree": 14, "disagree": 0, "too_close_to_tell": 1}, "mean_difference": -0.233, "mean_absolute_difference_as_percent_of_the_mean_size": 6.6, "mean_absolute_difference_in_changes_between_members_as_percent_of_their_mean_size": 15.1}, "r²SCAN-D4 against ωB97M-V": {"on_each_member's_sign": {"agree": 6, "disagree": 0}, "on_each_pair's_order": {"agree": 14, "disagree": 1}, "mean_difference": -0.212, "mean_absolute_difference_as_percent_of_the_mean_size": 6.0, "mean_absolute_difference_in_changes_between_members_as_percent_of_their_mean_size": 24.3}, "B2GP-PLYP-D3(BJ) against ωB97M-V": {"on_each_member's_sign": {"agree": 6, "disagree": 0}, "on_each_pair's_order": {"agree": 15, "disagree": 0}, "mean_difference": -0.0217, "mean_absolute_difference_as_percent_of_the_mean_size": 1.2, "mean_absolute_difference_in_changes_between_members_as_percent_of_their_mean_size": 7.7}, "CCSD(T) against ωB97M-V": {"on_each_member's_sign": {"agree": 6, "disagree": 0}, "on_each_pair's_order": {"agree": 14, "disagree": 0, "too_close_to_tell": 1}, "mean_difference": -0.045, "mean_absolute_difference_as_percent_of_the_mean_size": 2.1, "mean_absolute_difference_in_changes_between_members_as_percent_of_their_mean_size": 11.3}}}]}